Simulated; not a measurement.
{"title": "Diffusion of Rh through PtAl₂, by Al vacancies", "series": ["Guests in PtAl₂, on the Al site", "Rh in intermetallic compounds, on a host atom's site"], "method": "Plane-wave PAW DFT in our DFT code, in a neutral periodic cell of the ideal crystal, of fixed size, at 0 K, with no zero-point energy or spin–orbit coupling. The learned potential PET-OMat-S 1.0 proposed starting structures, and gives none of the values. r²SCAN relaxed them with quicker settings: a 2×2×2 k-mesh, a smearing of 0.2 eV, coarser grids, larger cores for a host's late metals, and plane waves that fade out around 390 eV. r²SCAN's energies are single points at those structures, on a 6×6×6 mesh (interpolated from a coarser one) with that cutoff at 570 eV and a search for lower electronic and magnetic states, and are extrapolated from a smearing of 0.1 eV to none. PBEsol, RPBE and optB86b-vdW gave single points on the coarse mesh, with spin only where r²SCAN has moments and with those structures stretched to each one's own lattice, and take r²SCAN's correction for the mesh. As a second code, VASP repeated r²SCAN's single points on the coarse mesh, at 600 eV and with its own PAW datasets, and takes the same correction. It's left out where its run seems to have lost the guest's moment, or didn't converge.", "search": "The potential found 16 forms and tried 78 paths between them. r²SCAN then made 26 relaxations, screened the saddles that could matter by single points, and made 22 climbing-image elastic bands, from bent starts. No saddle's vibrations were calculated. The search allows one vacancy, within 5.4 Å of the guest, and at most one host atom on a wrong site, so it leaves out clusters of vacancies. This is diffusion through the perfect lattice, while in a real film grain boundaries are often much faster.", "definitions": "The migration barrier is the highest saddle of the lowest path found on which the guest can travel without end, over the defect's lowest form. The pair has to travel as a whole, so the vacancy must also get round the guest, or leave it and come back. A binding energy is positive where the two attract. The activation energies are the highest saddle over the lone guest on its site, with and without the cost of making the vacancy, and hold at low temperature while few guests are paired. But where a vacancy costs less than the binding energy, most guests on these sites are paired in equilibrium, so the one with equilibrium vacancies counts from the pair, and equals the migration barrier. Clusters aren't allowed for. A guest that prefers another sort of site has to pay that difference too. A removed host atom goes to a reservoir at either of two limits. Each is where the host meets that pure element (face-centred cubic Pt; face-centred cubic Al) or, if that comes first, where the other element's vacancies cost nothing. Each method has its own limits, which are named as in r²SCAN. These are outer bounds, which ignore antisites, the host's other compounds and any that the guest would form. A relaxation volume is by how much the defect would swell a free crystal, and directions are on the conventional cell's three axes.", "known_errors": "That misses our mark for the values. The other functionals erred alike. The cell's size and the search's limits explain a part. The rest, which wasn't tested, is probably that real samples are off stoichiometry, and diffuse by clusters of defects or along boundaries. So diffusion in a real film may be many decades faster. The barrier wasn't checked apart from the other terms. In tests, a final mesh 1.6 times as dense moved 9 barriers by 0.01 eV on average (0.4% of their size, and 0.03 eV at most), and 21 vacancies' formation energies by 0.03 eV on average (1.4% of their size, and 0.13 eV at most). Cells of twice the size moved 14 barriers by 0.09 eV on average (3.0% of their size, and 0.39 eV at most), and 12 vacancies' formation energies by 0.07 eV on average (2.3% of their size, and 0.29 eV at most). VASP in our DFT code's place moved 7 barriers by 0.01 eV on average (0.3% of their size, and 0.02 eV at most), and 4 vacancies' formation energies by 0.01 eV on average (0.3% of their size, and 0.02 eV at most). The search can miss a lower path or form. Of 53 routes that a test searched again, twice as hard and with other potentials, 4 ended with a saddle or a resting form over 0.1 eV lower, and 2 with one that much higher, by up to 23% of the barrier. Binding energies are less sure in proportion. The denser mesh moved 7 of them by 0.03 eV on average (9% of their size, and 0.06 eV at most), and the larger cells moved 10 by 0.04 eV (10%, and 0.14 eV at most).", "host": {"name": "PtAl₂", "structure": "fluorite", "space_group": "Fm-3m (225)", "r²SCAN lattice constants, Å": [5.906, 5.906, 5.906], "r²SCAN bulk modulus, GPa": 141, "supercell": "96 sites, at least 11.81 Å from their images", "formation energy, eV per atom": {"r²SCAN": -0.97, "PBEsol": -0.87, "RPBE": -0.88, "optB86b-vdW": -0.88, "r²SCAN in VASP": -0.97}, "r²SCAN mean Bader charges, e": {"Pt": -4.03, "Al": 2.02}, "r²SCAN chemical potentials, in eV from the pure elements'": {"Pt-rich": {"Pt": 0.0, "Al": -1.45}, "Al-rich": {"Pt": -2.9, "Al": 0.0}}}, "values": {"migration barrier, eV": {"r²SCAN": 2.24, "PBEsol": 2.1, "RPBE": 1.98, "optB86b-vdW": 1.98, "r²SCAN in VASP": 2.23}, "vacancy's formation energy, eV": {"against pure Al": {"r²SCAN": 2.47, "PBEsol": 2.51, "RPBE": 2.12, "optB86b-vdW": 2.34, "r²SCAN in VASP": 2.48}, "Pt-rich": {"PBEsol": 1.21, "RPBE": 0.8, "optB86b-vdW": 1.01}, "Al-rich": {"r²SCAN": 2.47, "PBEsol": 2.51, "RPBE": 2.12, "optB86b-vdW": 2.34, "r²SCAN in VASP": 2.48}}, "activation energy with equilibrium vacancies, eV": {"Pt-rich": {"PBEsol": 2.34, "RPBE": 1.98, "optB86b-vdW": 2.08, "r²SCAN in VASP": 2.23}, "Al-rich": {"PBEsol": 3.64, "RPBE": 3.14, "optB86b-vdW": 3.41, "r²SCAN in VASP": 3.69}}, "binding energy of the lowest pair, eV": {"PBEsol": 0.96, "RPBE": 0.96, "optB86b-vdW": 0.92}, "activation energy at a fixed concentration of vacancies, eV": {"PBEsol": 1.13, "optB86b-vdW": 1.07, "r²SCAN in VASP": 1.21}, "r²SCAN binding energy of a pair 5.11 Å apart, partly with the quicker settings, eV": 0.11, "the path's highest hop that moves the guest": {"in which": "the guest moves 2.51 Å", "its top over the lowest pair, eV": {"r²SCAN": 2.24, "PBEsol": 2.16, "RPBE": 1.98, "optB86b-vdW": 2.02, "r²SCAN in VASP": 2.23}}, "directions": "That barrier is for travel in all three dimensions."}, "rates": {"about": "Each is log₁₀ of a rate in s⁻¹, as ν exp(−E/kT) with that functional's energy. ν is 4.1 THz, the frequency in a sine-shaped well of the limiting hop's r²SCAN height, length and mass. That leaves out the entropy and the number of equivalent hops, which can add two or more decades, and an error of 0.1 eV is 0.75 decades at 400 °C.", "one pair's passages over the highest saddle": {"100 °C": {"r²SCAN": -17.7, "PBEsol": -15.7, "RPBE": -14.1, "optB86b-vdW": -14.2}, "400 °C": {"r²SCAN": -4.2, "PBEsol": -3.1, "RPBE": -2.2, "optB86b-vdW": -2.2}, "800 °C": {"r²SCAN": 2.1, "PBEsol": 2.8, "RPBE": 3.3, "optB86b-vdW": 3.3}}}, "the lowest form, in r²SCAN": {"form": "The guest lies off the sites, 2.56 Å from the nearest. Empty sites: Al (2.6 Å from the guest), Al (2.6 Å from the guest).", "guest's nearest atoms' distances, Å": {"Al": [2.57, 2.57, 2.57, 2.57, 2.57, 2.57], "Pt": [2.9, 2.93, 2.93, 2.93, 2.93, 2.94]}, "guest's Bader charge, e": -1.31, "guest's Bader volume, Å³": 20.4, "guest's moment, μB": 0.0, "relaxation volume, Å³": -10.3, "atoms around the guest (x y z from it, Å)": "Al 1.48 -1.48 -1.48; Al -1.48 1.48 -1.48; Al -1.50 -1.50 -1.46; Al 1.50 1.50 -1.46; Al -1.47 1.48 1.51; Al 1.48 -1.47 1.51; Pt 0.00 0.00 2.90; Pt -0.02 -2.93 0.03; Pt -2.93 -0.02 0.03; Pt 2.93 0.02 0.03; Pt 0.02 2.93 0.03; Pt 0.00 0.00 -2.94"}, "the highest saddle, in r²SCAN": {"on a hop in which": "the guest moves 2.51 Å", "guest's nearest atoms' distances, Å": {"Al": [2.51, 2.51, 2.52, 3.2, 3.23], "Pt": [2.6, 2.61, 2.61]}, "guest's Bader charge, e": -0.95, "guest's Bader volume, Å³": 22.5, "guest's moment, μB": 0.0, "relaxation volume, Å³": -2.9}, "path": {"about": "Energies here are r²SCAN's with the quicker settings, over form A, which is the lowest with the final ones. These hops can be repeated without end, and each round advances the guest by 2.95 Å along [0 1 0] on average.", "forms": {"A": {"energy, eV": 0.0, "form": "The guest lies off the sites, 2.56 Å from the nearest. Empty sites: Al (2.6 Å from the guest), Al (2.6 Å from the guest)."}, "B": {"energy, eV": 0.89, "form": "The guest is on a site of Al, 0.05 Å from its centre. Empty site: Al (4.1 Å from the guest)."}, "C": {"energy, eV": 1.06, "form": "The guest is on a site of Al, 0.01 Å from its centre. Empty site: Al (3.0 Å from the guest)."}}, "hops": [{"from": "A", "to": "B", "in which": "the guest moves 2.51 Å", "top, eV": 2.21}, {"from": "B", "to": "C", "in which": "an atom of Al moves 2.9 Å", "top, eV": 1.87}, {"from": "C", "to": "B", "in which": "an atom of Al moves 2.9 Å", "top, eV": 1.87}, {"from": "B", "to": "A", "in which": "the guest moves 2.51 Å", "top, eV": 2.21}]}, "run_times": ["r²SCAN relaxation of the perfect supercell, in our DFT code (96 atoms): 54 s on 16 vCPUs (Intel Xeon).", "r²SCAN single points at the full cutoff, on the fine mesh with a search for lower electronic states, and on the coarse mesh, in our DFT code, 7 runs (95 to 96 atoms): 27 to 37 s each on one H100.", "single points in PBEsol, RPBE, optB86b-vdW, in our DFT code, 4 runs (95 to 96 atoms): 11 to 29 s each on one H100.", "relaxations of a reference crystal or molecule in each functional, in our DFT code, 8 runs (1 to 3 atoms): 6 to 71 s each on 8 vCPUs (AMD EPYC, Intel Xeon).", "a search for forms and paths with the learned potential PET-OMat-S 1.0, which only proposes structures (95 atoms): 502 s on 8 vCPUs (Intel Xeon).", "a stretch of the search for the lowest path, which is many r²SCAN relaxations and elastic bands, in our DFT code (95 atoms): 288 s on one H100.", "a search for single sites' forms with the learned potential PET-OMat-S 1.0, which only proposes structures, 2 runs (95 to 96 atoms): 58 to 190 s each on 4 vCPUs (AMD EPYC, Intel Xeon).", "r²SCAN relaxations of one site, in our DFT code, 2 runs (95 to 96 atoms): 23 to 107 s each on 8 vCPUs (AMD EPYC, AMD EPYC 9755)."]}